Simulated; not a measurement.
{"property": "capture of carriers at a defect's level", "host": "β-Ga₂O₃", "formula": "Ga2O3", "space_group": "C2/m", "defect": "Si on a site of Ga next to an interstitial O", "symbol": "Si_Ga–O_i", "level": "(0/-1)", "lies_on": "site 1 of Ga's 2 kinds (4 O at a mean 1.84 Å in the crystal)", "series": ["Capture at the levels of Si_Ga–O_i in β-Ga₂O₃", "Capture at the (0/-1) level of Si_Ga in β-Ga₂O₃, alone and with a neighbouring defect", "Capture at the (0/-1) level of O_i in β-Ga₂O₃, alone and with a neighbouring defect"], "method": "Every value is calculated by DFT, and not measured, in our plane-wave PAW DFT code. Each is under its method's name: the screened hybrid HSE06; DD-r²SCAN, which is r²SCAN with a share of 1/ε∞ = 0.265 of unscreened exact exchange; the middle-range hybrid HISS; or plain r²SCAN, whose gap is too narrow. The cell has 170 sites, on r²SCAN's lattice, with one mean-value k-point and smooth cutoffs centred on 510 eV (HSE06 and HISS) and 540 eV (DD-r²SCAN and r²SCAN). Each charge's start came from a search of many sites, shapes and spins in r²SCAN and HSE06, on an earlier build. HSE06 relaxed those starts. To find two states that a downhill path joins, one charge's structure is then given the other charge and relaxed. Each method relaxed both states at those spins, and followed each along the line through the minima, with closed shells kept unpolarised. Lower electronic states were searched for at both minima's structures, and not at the other points. The points take a looser SCF tolerance than the default, which moved a test's energy by under 0.2 meV. Where the carrier leaves its orbital on the defect, the difference of the two curves is extended as a straight line. Levels have Kumagai and Oba's correction (Phys. Rev. B 89, 195205), and count from that method's own band edges. The ions beyond the cell are added, as a second vibration that a point charge displaces, to the relaxation energies, Huang–Rhys factors, light, barriers and cross-sections. Cross-sections follow Alkauskas, Yan and Van de Walle (Phys. Rev. B 90, 075202), on each method's anharmonic curves. All take HSE06's electron–phonon coupling with the bands within 26 meV of the edge, uncorrected for the cell's charge, and a point charge's Sommerfeld factor at HSE06's harmonic mean mass. That analysis is by our own code. There is no spin–orbit coupling, dispersion term, vibrational entropy or narrowing of the gap by vibrations.", "lab_check": {"result": "This kind missed most of the marks that were set before it was compared with measurements. Only its levels passed. The figures are HSE06's, mostly for Si, Ge and GaN, and no gate oxide or silicon nitride was checked.", "levels": "Passed in HSE06 and DD-r²SCAN, and missed in the other two. 55 of 57 were found, and missed by 0.13 eV on average (10% of the gap), and by up to 0.67. DD-r²SCAN's missed by 0.13, HISS's by 0.18 and r²SCAN's by 0.28. Differences within a host missed by 0.14 eV, which is 90% of their mean size, though those over 0.2 eV had the right sign in 93% of pairs. The only three in oxides (Ga₂O₃ and ZnO) were all about 0.4 eV too shallow (34 to 71% of their depth). HSE06's gaps of GaN and AlN are 8% too narrow, and the other hybrids' 5 to 16% too wide. Oxides' gaps may be further off.", "relaxation_energies": "Missed. 20 were too large by 0.17 eV on average (53% of the measured mean), as an offset and not a factor, and the other hybrids' were larger still. In GaN about 0.07 eV of that comes from how the measured ones are defined. Changes within a host were good to 28%, and those over 0.1 eV had the right sign in 96% of pairs. Ten phonon energies were 37% too low, largely as they leave out the ions beyond the cell.", "light": "Missed. All 16 energies were too low, by 0.45 eV on average (17%; DD-r²SCAN's missed by 12% and HISS's by 11%) and by up to 1.3 in ZnO, though changes over 0.2 eV within a host all had the right sign. Ten widths in GaN were within 11% on average, but their order was unreliable.", "cross_sections": "Missed badly. 30 of 44 got a value. The 16 that release under three times their relaxation energy were off by a median factor of 10, and by up to 10⁵. The other 14 were off by a median factor of about 6,000, and by up to 10¹⁰ or more, nearly all too low, as were all 7 at attractive centres.", "barriers": "Missed. The cross-sections' own had a value for only 11, which missed by 0.02 eV on average, or as much as their size. Of the 16 classical barriers on the curves, 8 were under 0.1 eV, and the rest were 0.12 to 2.3 eV. So a high barrier or a small cross-section here doesn't show that the real capture is slow."}, "known_error": "A random sample, of 69 levels of 25 defects, was repeated in HSE06 in a cell about twice as large, at one k-point. In gaps over 2 eV the levels moved by 0.3% of the gap on average, the relaxation energies by 1.5% of their mean and the barriers by 5% of theirs. In narrower gaps those were 1.3%, 7% and 27%, the last mostly in a few cases. Cross-sections typically moved under twofold, but at worst by over 10⁵ (in Ge). By the later, fuller set of those repeats, about one in nine distances between the minima, and one in seven Huang–Rhys factors, moved by 10% or more. Searching 26 crossings in all coordinates changed their barriers by about 20% of their mean, and lowered 5 by over 0.1 eV. In a small cell, VASP's HSE06 repeated 172 sums of the two relaxation energies to 0.3% of their mean in the wider gaps, and to 0.5% in the narrower. In one more it ended in another electronic state, and was 55% higher. A barrier that rests on an extended curve is rough. Searching 61 defects again, with three times the random moves, found a lower state at 7 of their 183 stable charges (4%).", "definitions": "Q is the mass-weighted distance along the straight line from the higher charge's minimum (x = 0) to the lower's (x = 1). A charge's relaxation energy is its energy at the other's structure above its own minimum. Its phonon energy is from the cell's curvature along Q about that minimum, and its Huang–Rhys factor counts the phonons in its relaxation. A barrier on the curves is the least classical energy at which the two states meet, with the carrier at its band's edge. Tunnelling or a crossing off the line can make a real activation energy far lower, and a repulsive centre's field adds to it. Marcus's is (released − λ)²/4λ, for the mean relaxation energy λ, where the two are within twofold. A capture is inverted if it releases more than the final charge's relaxation energy. Light's energies are vertical ones, between the level and that band's edge. They're given where they lie in the gap and both charges keep the carrier on the defect, and don't show that it glows. A width is at half height, for a Gaussian. It takes one vibration along the line for all those in the cell, and so is narrower than they would give wherever soft and stiff ones both take part. A cross-section is for direct capture by many phonons alone, into one final structure, and is the coefficient over √(3kT/m), with the density-of-states mass. It leaves out capture through excited or hydrogen-like states, other vibrations, Auger capture and light, so a real one can be far larger. The carrier is taken to be in its band, though many oxides trap holes by themselves. A host's atom between the sites, with an empty site beside it, has sometimes just swung aside by about 1 Å, with its bonds whole. A small v is a vacancy.", "notes_with_values_in_HSE06_unless_they_name_another_method": ["In this host HSE06 traps a hole with no defect, about 0.24 eV from its band's edge. So a defect binds one only by as much as its level is deeper than that.", "Some of these results are doubtful; see the notes after them."], "band_gap_eV": {"HSE06": 4.21, "DD-r²SCAN": 5.54, "HISS": 5.39, "r²SCAN": 3.02}, "level_above_valence_band_eV": {"HSE06": 2.34, "DD-r²SCAN": 3.05, "HISS": 2.86, "r²SCAN": 1.61}, "distance_between_the_minima_u½Å": {"HSE06": 4.52, "DD-r²SCAN": 5.29, "HISS": 5.39, "r²SCAN": 4.38}, "longest_move_of_an_atom_Å": {"HSE06": 0.43, "DD-r²SCAN": 0.53, "HISS": 0.54, "r²SCAN": 0.42}, "part_of_each_relaxation_energy_from_ions_beyond_the_cell_eV": 0.3, "states": [{"charge": 0, "net_spin_μB": 1, "structure_in_HSE06": "One O lies between the sites, with 1 Si at 1.77 Å, 2 Ga at 1.97 to 2.54 Å and 5 O at 2.03 to 2.40 Å. One Si lies on a 4-fold site of Ga, with 5 O at 1.70 to 1.77 Å. Those two atoms are 1.77 Å apart.", "relaxation_energy_eV": {"HSE06": 1.65, "DD-r²SCAN": 1.81, "HISS": 1.87, "r²SCAN": 1.37}, "phonon_energy_meV": {"HSE06": 27, "DD-r²SCAN": 25, "HISS": 26, "r²SCAN": 26}, "Huang_Rhys_factor": {"HSE06": 54.0, "DD-r²SCAN": 63.0, "HISS": 65.0, "r²SCAN": 45.0}}, {"charge": -1, "net_spin_μB": 0, "structure_in_HSE06": "One O lies between the sites, with 1 Si at 1.69 Å, 2 Ga at 1.89 to 2.00 Å and 5 O at 2.22 to 2.42 Å. One Si lies on a 4-fold site of Ga, with 5 O at 1.69 to 1.78 Å. Those two atoms are 1.69 Å apart.", "relaxation_energy_eV": {"HSE06": 1.92, "DD-r²SCAN": 1.91, "HISS": 1.96, "r²SCAN": 1.67}, "phonon_energy_meV": {"HSE06": 30, "DD-r²SCAN": 30, "HISS": 30, "r²SCAN": 29}, "Huang_Rhys_factor": {"HSE06": 57.0, "DD-r²SCAN": 58.0, "HISS": 59.0, "r²SCAN": 51.0}}], "electron_capture": {"reaction": "Si_Ga–O_i(0) + e⁻ → Si_Ga–O_i(-1)", "centre": "neutral", "energy_released_eV": {"HSE06": 1.87, "DD-r²SCAN": 2.49, "HISS": 2.53, "r²SCAN": 1.41}, "barrier_on_the_curves_eV": {"HSE06": 0.0, "DD-r²SCAN": 0.08, "HISS": 0.08, "r²SCAN": 0.01}, "Marcus's_barrier_eV": {"HSE06": 0.0, "DD-r²SCAN": 0.05, "HISS": 0.05, "r²SCAN": 0.0}, "emitted_light_eV": {"DD-r²SCAN": 0.58, "HISS": 0.57}, "absorbed_light_that_frees_the_carrier_eV": {"HSE06": 3.52, "DD-r²SCAN": 4.3, "HISS": 4.41, "r²SCAN": 2.78}, "doubts_on_the_cross_section": "The coupling along the line is very weak, as it is where symmetry forbids it, so other vibrations, or a band just past the edge, may carry the capture.", "direct_multiphonon_cross_section_at_300_K_cm²": {"HSE06": 2.3e-18, "DD-r²SCAN": 4.5e-19, "HISS": 5.1e-19, "r²SCAN": 1.5e-18}, "its_range_among_the_hybrids_in_decades": 0.7, "in_HSE06": {"coupling_eV_per_u½Å": 0.0003, "coupling_taken_at": "Si_Ga–O_i(-1)", "Sommerfeld_factor_at_300_K": 1.0, "coefficient_at_300_K_cm³_per_s": 5.2e-11, "cross_section_cm²": {"150 K": 3.9e-18, "450 K": 1.6e-18}, "its_activation_energy_near_300_K_eV": -0.02}}, "hole_capture": {"reaction": "Si_Ga–O_i(-1) + h⁺ → Si_Ga–O_i(0)", "centre": "attractive", "energy_released_eV": {"HSE06": 2.34, "DD-r²SCAN": 3.05, "HISS": 2.86, "r²SCAN": 1.61}, "barrier_rests_on_an_extended_curve_in": "HSE06 and r²SCAN", "barrier_on_the_curves_eV": {"r²SCAN": 0.02}, "Marcus's_barrier_eV": {"HSE06": 0.04, "DD-r²SCAN": 0.19, "HISS": 0.12, "r²SCAN": 0.0}, "emitted_light_eV": {"HSE06": 0.69, "DD-r²SCAN": 1.24, "HISS": 0.99, "r²SCAN": 0.24}, "its_width_at_0_K_eV": {"HSE06": 0.5, "DD-r²SCAN": 0.49, "HISS": 0.49}, "absorbed_light_that_frees_the_carrier_eV": {"DD-r²SCAN": 4.96, "HISS": 4.82}, "doubts_on_the_cross_section": "An attractive centre often captures much faster through its hydrogen-like states. A value over 1.1e-14 cm² passes what s-wave scattering allows at 300 K, so it only shows that the capture is very fast.", "direct_multiphonon_cross_section_at_300_K_cm²": {"HSE06": 6e-15, "DD-r²SCAN": 3.6e-18, "HISS": 1.8e-16, "r²SCAN": 8.7e-14}, "its_range_among_the_hybrids_in_decades": 3.2, "in_HSE06": {"coupling_eV_per_u½Å": 0.0075, "coupling_taken_at": "Si_Ga–O_i(0)", "Sommerfeld_factor_at_300_K": 28.0, "coefficient_at_300_K_cm³_per_s": 3.6e-08, "cross_section_cm²": {"150 K": 6e-15, "450 K": 7.1e-15}, "its_activation_energy_near_300_K_eV": 0.01}}, "agreement_between_methods": {"the_level_lies": {"in the gap's upper half": "HSE06, DD-r²SCAN, HISS and r²SCAN"}, "the_lower_barrier_on_the_curves_is": {"the electron's": "HSE06, DD-r²SCAN and HISS", "neither, within 0.05 eV or both too high": "r²SCAN"}, "the_electron's_capture_is": {"not inverted": "HSE06 and r²SCAN", "inverted": "DD-r²SCAN and HISS"}, "the_hole's_capture_is": {"inverted": "HSE06, DD-r²SCAN, HISS and r²SCAN"}, "range_of_λ_among_the_hybrids_as_percent_of_its_mean": 7}, "atoms_in_HSE06": {"orbital_that_takes_the_carrier": "By Löwdin's projections at x = 0.5 and one k-point, which can make like atoms differ, it has 55% on O1 (mostly p) and 24% on O6 (mostly p), and 1% on the half of the atoms that is furthest from the defect.", "bonds_and_near_distances_that_change_most_Å_from_0_to_-1": ["Ga2–O1 2.542 → 1.999", "Ga2–O9 2.144 → 2.575", "O1–O6 2.03 → 2.40", "Ga2–O8 2.110 → 2.476", "Ga3–O9 2.103 → 2.019", "O1–Si1 1.773 → 1.692", "Ga1–O1 1.969 → 1.892"], "columns": "atom | place at x = 0, in Å from the defect's middle | move to x = 1, in Å | moments at x = 0 and 1, in μB | Bader charges likewise", "nearest_atoms": ["O1 | -0.54 0.65 -0.27 | 0.18 -0.01 -0.04 | 0.58 0.00 | -1.06 -1.50", "Si1 | 0.54 -0.65 0.27 | 0.04 0.02 0.01 | 0.02 0.00 | 3.30 3.30", "O2 | 1.64 0.59 0.65 | 0.09 -0.02 0.08 | 0.03 0.00 | -1.49 -1.50", "O3 | 0.55 -0.92 -1.40 | -0.01 -0.17 0.04 | 0.03 0.00 | -1.48 -1.50", "O4 | -0.59 -0.89 1.56 | 0.01 0.01 0.00 | 0.00 0.00 | -1.50 -1.50", "O5 | 1.50 -2.07 0.62 | 0.04 -0.01 0.05 | 0.00 0.00 | -1.48 -1.47", "Ga1 | 0.56 2.17 0.32 | 0.02 -0.02 0.02 | 0.01 0.00 | 2.02 2.01", "O6 | -2.56 0.75 -0.11 | -0.19 0.01 -0.02 | 0.28 0.00 | -1.16 -1.32", "O7 | 0.45 2.38 -1.53 | -0.05 0.14 0.03 | 0.02 0.00 | -1.33 -1.34", "Ga2 | 0.59 0.76 -2.55 | -0.18 -0.03 0.40 | 0.00 0.00 | 2.05 2.03", "Ga3 | 0.63 3.85 -2.65 | 0.01 0.03 -0.05 | 0.00 0.00 | 2.05 2.06", "O8 | 0.74 -0.78 -4.00 | -0.02 -0.10 -0.01 | 0.00 0.00 | -1.34 -1.34", "O9 | 0.73 2.28 -4.05 | -0.01 0.13 -0.03 | 0.00 0.00 | -1.35 -1.34"]}, "curves_in_HSE06": {"columns": "x | Q in u½Å | the cell's energy in eV above its own minimum, of Si_Ga–O_i(0) | of Si_Ga–O_i(-1). Brackets mark a point that the curve leaves out, as one charge's electrons are changing their state there or before it, and a dash one that wasn't obtained.", "points": ["-1.00 | -4.50 | 2.644 | –", "-0.77 | -3.50 | 1.441 | (4.718)", "-0.54 | -2.45 | 0.637 | (3.694)", "-0.30 | -1.36 | 0.177 | 2.698", "0.00 | 0.00 | 0.000 | 1.622", "0.25 | 1.13 | 0.101 | 0.940", "0.50 | 2.26 | 0.376 | 0.443", "0.75 | 3.39 | 0.797 | 0.121", "1.00 | 4.52 | 1.357 | 0.000", "1.28 | 5.76 | (2.115) | 0.195", "1.47 | 6.64 | – | 0.648", "1.66 | 7.49 | – | 1.458", "1.83 | 8.26 | – | 2.668"]}, "host_crystal": {"primitive_cell_Å": ["0.0000 3.0398 0.0000", "-1.3888 0.0000 5.6410", "6.1283 -1.5199 0.0022"], "supercell_matrix": [[-2, -2, -1], [-4, 1, 0], [1, -1, -2]], "nearest_image_Å": 12.6, "means_over_directions_in_r²SCAN": {"optical_permittivity": 3.78, "static_permittivity": 11.0, "mean_longitudinal_optical_phonon_meV": 80}, "masses_of_one_band_and_valley_in_HSE06": {"electron": {"density_of_states": 0.27, "harmonic_mean": 0.27}, "hole": {"density_of_states": 3.7, "harmonic_mean": 3.6}}}, "notes_on_the_results": {"notes_with_values_in_HSE06_unless_they_name_another_method": ["This Si_Ga–O_i(0) lies 0.02 eV above the lowest that was found at that charge. The level between the two charges' lowest states is at 2.37 eV from the valence band's edge.", "Si_Ga–O_i(0) is never the lowest charge (a negative U), by at least 0.48 eV: +1 and -1 are equal at 2.85 eV from the valence band's edge."]}, "run_times": ["HSE06 relaxation and search for lower electronic states in our DFT code, 3 runs (171 atoms): 20 to 35 s each on one H100.", "HSE06 in our DFT code: both charges' relaxations, the points of both curves, and the searches for lower electronic states (171 atoms): 205 s on one H100.", "HSE06 relaxation of the perfect supercell, and band edges in the primitive cell, in our DFT code (170 atoms): 19 s on one H200.", "HSE06 electron–phonon couplings with the band edges in our DFT code (171 atoms): 181 s on one H100.", "DD-r²SCAN in our DFT code: both charges' relaxations, the points of both curves, and the searches for lower electronic states (171 atoms): 302 s on one H100.", "DD-r²SCAN relaxation of the perfect supercell, and band edges in the primitive cell, in our DFT code (170 atoms): 17 s on one H200.", "HISS in our DFT code: both charges' relaxations, the points of both curves, and the searches for lower electronic states (171 atoms): 336 s on one H100.", "HISS relaxation of the perfect supercell, and band edges in the primitive cell, in our DFT code (170 atoms): 51 s on one H200.", "r²SCAN in our DFT code: both charges' relaxations, the points of both curves, and the searches for lower electronic states (171 atoms): 1,067 s on 32 vCPUs (AMD EPYC 9755).", "r²SCAN relaxation of the perfect supercell, and band edges in the primitive cell, in our DFT code (170 atoms): 20 s on 32 vCPUs (AMD EPYC)."]}